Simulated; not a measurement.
{"formula": "W3Mo9Ge4", "space_group": "Pm", "property": "relaxed structure and formation energy", "method": {"name": "r²SCAN", "program": "dft", "known_error": "On alloys and other crystals with few anions or none in our tests, it missed measured formation enthalpies by 0.05 eV per atom and volumes by 1.5% on average. Its competing phases and elements may have used any of our builds. Put on one zero, their energies agreed within 0.13 meV per atom in nine of ten, but about one magnetic run in fifty ended in another state."}, "notes": ["A learned potential took the relaxation's first steps, and DFT finished it. No distortion of lower symmetry was looked for, except any that an order of spins or orbitals brings, so the crystal may be unstable against one.", "The values with spin–orbit coupling rest on a further run, with no atom moved. All the others leave it out.", "The hull is built from a list of measured and predicted phases of these elements, in the same method. Most of those were relaxed by a learned potential and then loosely by DFT, which in a few left the potential's cell as it was.", "In our tests the cohesive energies of 22 transition metals missed by 0.4 eV per atom on average, and a compound carries its elements' errors in proportion.", "The states at the Fermi level are averaged over about 0.1 eV.", "A label such as W1 counts that element's sites, in the structure's order.", "The formation energy is relative to bcc W, bcc Mo and diamond Ge.", "Our list of phases has no other structure of this formula, so none was compared.", "The relaxed crystal is itself among the listed phases, one from the Materials Project."], "structure": {"cell": {"a": 4.941, "b": 4.927, "c": 9.909, "beta": 90}, "sites": [["W", "1a", 0, 0, 0], ["W", "1a", 0.0024, 0, 0.4999], ["W", "1b", 0.2501, 0.5, 0.6239], ["Mo", "1a", -0.0001, 0, 0.25], ["Mo", "1a", 0.002, 0, 0.7501], ["Mo", "1b", 0.2503, 0.5, 0.1241], ["Mo", "1b", 0.7498, 0.5, 0.124], ["Mo", "1b", 0.7503, 0.5, 0.6242], ["Mo", "2c", 0.4992, 0.25, 0.3762], ["Mo", "2c", 0.4994, 0.25, 0.8754], ["Ge", "1a", 0.5, 0, 0.1262], ["Ge", "1a", 0.5031, 0, 0.6263], ["Ge", "1b", 0.9987, 0.5, 0.3733], ["Ge", "1b", 0.999, 0.5, 0.874]], "relaxed_in": "r²SCAN", "before_relaxation": {"source": "a calculated one from the Materials Project", "space_group": "Pm", "cell": {"a": 4.981, "b": 4.972, "c": 9.974, "beta": 90.01}, "sites": [["W", "1a", 0, 0, 0], ["W", "1a", 0.0005, 0, 0.4999], ["W", "1b", 0.2496, 0.5, 0.6247], ["Mo", "1a", 0, 0, 0.2499], ["Mo", "1a", 0.0005, 0, 0.75], ["Mo", "1b", 0.2498, 0.5, 0.1247], ["Mo", "1b", 0.7502, 0.5, 0.1247], ["Mo", "1b", 0.7502, 0.5, 0.6247], ["Mo", "2c", 0.4998, 0.2498, 0.3753], ["Mo", "2c", 0.4998, 0.2496, 0.8751], ["Ge", "1a", 0.5, 0, 0.1251], ["Ge", "1a", 0.5003, 0, 0.6251], ["Ge", "1b", 0.9998, 0.5, 0.3747], ["Ge", "1b", 0.9998, 0.5, 0.8748]]}}, "values": {"formation_energy_eV_per_atom": -0.076, "energy_above_hull_meV_per_atom": 49, "cohesive_energy_eV_per_atom": 5.71, "band_gap_eV": 0.0, "states_at_fermi_level_per_eV_per_atom": 0.46, "unenhanced_sommerfeld_coefficient_mJ_per_K2_per_mol_of_atoms": 1.08, "density_g_per_cm3": 11.74, "volume_Å3_per_atom": 15.08, "magnetic_order": "none", "formation_energy_with_spin_orbit_eV_per_atom": -0.068, "band_gap_with_spin_orbit_eV": 0.0, "states_at_fermi_level_with_spin_orbit_per_eV_per_atom": 0.46, "dimensions_of_bonding": 3, "is_polar": true, "nearest_neighbours_Å": {"Mo–Mo": 2.46, "W–Mo": 2.47, "Mo–Ge": 2.75}, "neighbours": {"W1": "10 Mo (2 at 2.48, 6 at 3.02 and 2 at 3.03 Å) and 4 Ge (2 at 2.76 and 2 at 2.77 Å)", "W2 and W3": "8 Mo (2 at 2.47 to 2.48 and 6 at 3.01 to 3.04 Å), 4 Ge at 2.76 to 2.78 Å and 2 W at 3.01 Å", "Mo1": "2 W at 2.48 Å (180° apart), 4 Ge (2 at 2.75 and 2 at 2.76 Å) and 8 Mo at 3.03 Å", "Mo2 and Mo5": "4 W (2 at 2.47 to 2.48 and 2 at 3.02 Å), 4 Ge at 2.75 to 2.77 Å and 6 Mo at 3.02 to 3.04 Å", "Mo3 and Mo4": "8 Mo (2 at 2.47 and 6 at 3.02 to 3.05 Å), 4 Ge at 2.76 to 2.77 Å and 2 W at 3.02 Å", "Mo6 and Mo7": "7 Mo (2 at 2.46 and 5 at 3.02 to 3.05 Å), 4 Ge at 2.76 to 2.77 Å and 3 W at 3.01 to 3.04 Å", "Ge1": "10 Mo (6 at 2.76 and 4 at 2.77 Å) and 2 W at 2.77 Å [icosahedron]", "Ge2": "8 Mo (3 at 2.75, 3 at 2.76 and 2 at 2.77 Å) and 4 W (2 at 2.76 and 2 at 2.77 Å) [icosahedron]", "Ge3 and Ge4": "9 Mo at 2.75 to 2.77 Å and 3 W at 2.76 to 2.78 Å [icosahedron]"}, "lowest_mixture_of_other_formulas": [{"formula": "Mo3Ge", "space_group": "Pm-3n", "share_of_atoms": 0.7, "formation_energy_eV_per_atom": -0.155, "structure_is_from": "the Materials Project"}, {"formula": "W", "share_of_atoms": 0.188}, {"formula": "MoGe2", "space_group": "Pnma", "share_of_atoms": 0.113, "formation_energy_eV_per_atom": -0.144, "structure_is_from": "the Materials Project"}], "energy_above_that_mixture_meV_per_atom": 49}, "notes_on_the_results": {"notes": ["No lower state came from starting with parallel spins."]}, "run_times": {"relaxation_and_ground_state": ["The learned potential PET-MAD, first guess at the structure, which DFT may not use (16 atoms): 15 s on 4 vCPUs (AMD EPYC).", "r²SCAN single point, 2 runs (16 atoms): 32 s (128 k-points, light settings) and 39 s (40 k-points, spin-polarised) on 4 vCPUs (Intel Xeon).", "r²SCAN single point, 3 runs (16 atoms): from 17 s to 31 s (both of those: 128 k-points, spin-polarised, light settings) on 16 vCPUs, summing to 68 s.", "r²SCAN relaxation (16 atoms, 160 k-points, 5 steps): 20 s on 16 vCPUs (AMD EPYC).", "r²SCAN single point with band energies (16 atoms, 180 k-points, bands at 289 k-points): 31 s on 16 vCPUs (AMD EPYC).", "r²SCAN single point with density of states (16 atoms, 72 k-points, 576-point k-mesh for the density of states): 50 s on 16 vCPUs (Intel Xeon).", "r²SCAN+SOC single point with density of states (16 atoms, 72 k-points, 576-point k-mesh for the density of states): 72 s on 16 vCPUs (AMD EPYC).", "Together these used 70 vCPU-minutes."]}}